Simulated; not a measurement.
{"formula": "Ba2Ga4SnGe3", "space_group": "P-4m2", "property": "Mössbauer parameters", "of": {"nucleus": "119Sn"}, "method": {"name": "r²SCAN", "program": "dft", "known_error": "In our tests its isomer shifts missed 27 measured ones by 0.12 mm/s on average, and its splittings were typically a quarter off, and too large for tin(II)."}, "notes": ["The parameters are for atoms at rest. Velocities are for the γ ray of 23.87 keV. The splitting has the sign of eQVzz, for the excited level's tabulated quadrupole moment Q of −132 mb (Stone, IAEA, INDC(NDS)-0833, 2021).", "The isomer shift is against CaSnO₃ or SnO₂, from the density at the nucleus by a straight line that is fitted to the measured shifts of 27 sites. How well it ranks similar crystals hasn't been tested.", "Spin–orbit coupling is left out, which can move the gradients at and beside Sn. In our tests it moved some heavy elements' by next to nothing, and Bi's in Bi₂Se₃ by over half.", "The remaining notes are on the crystal's structure and ground state.", "r²SCAN puts grey tin, the reference for Sn, about 0.1 eV per atom too far below white tin, the metal (against the real difference in Mehl et al., arXiv:2010.07168). So a metal's formation energy can be about 0.1 eV too high for each Sn atom, as our fit to measured intermetallics also finds, with a wide scatter. That changes its energy above the hull only where elemental Sn is a competing phase."], "structure": {"cell": {"a": 4.895, "c": 10.057}, "sites": [["Ba", "2g", 0, 0.5, 0.2434], ["Ga", "1a", 0, 0, 0], ["Ga", "1b", 0.5, 0.5, 0], ["Ga", "2g", 0, 0.5, 0.6277], ["Sn", "1c", 0.5, 0.5, 0.5], ["Ge", "1d", 0, 0, 0.5], ["Ge", "2g", 0, 0.5, 0.8838]], "relaxed_in": "r²SCAN", "starting_structure": "a calculated one from the Alexandria database"}, "values": {"sites": {"Sn": {"isomer_shift_mm_per_s": 2.32, "quadrupole_splitting_mm_per_s": 1.44, "Vzz_1e21_V_per_m2": -17.3, "asymmetry": 0, "Vzz_axis": "along c"}}}, "ground_state": {"method": "r²SCAN", "program": "dft", "energy_above_hull_meV_per_atom": 92, "magnetic_order": "none"}, "notes_on_the_results": {"notes": ["By Löwdin's projections, Sn's valence shell holds 1.32 s and 2.52 p electrons, of which the p orbital along the axis of Vzz holds 0.98 electrons, and the two across it 0.77 each on average. These counts move charge from anions to cations, so they compare only between sites with like neighbours, and to about 0.03 electron. In our tests such counts followed large changes of a gradient, but not always those of about 10%. In a few test crystals an s electron was worth about +3.6 mm/s of shift, and a p electron −0.4."]}, "run_times": {"this_property": ["r²SCAN single point with electric field gradients, 2 runs (10 atoms): 22 s (810 k-points) and 30 s (1,620 k-points) on 16 vCPUs (AMD EPYC).", "r²SCAN single point (10 atoms, 384 k-points): 46 s on 4 vCPUs (AMD EPYC).", "Together these used 17 vCPU-minutes."]}}